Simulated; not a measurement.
{"formula": "Ti4CN3", "space_group": "P2/c", "property": "surface energy and work function", "of": {"face": "(1 0 -1)", "termination": "Ti4CN3, with Ti4CN3 at 2.13 Å beneath it as cut"}, "method": {"name": "r²SCAN on a slab", "program": "dft", "known_error": "In our r²SCAN tests, work functions were 0.2 eV too low on average and up to 0.7 (37 faces of 16 crystals), and five elements' mean surface energies within 21% of measurement; compounds' are untested."}, "notes": ["The surface stress is rough: in our test on one face of a metal, it went from 0.8 to 1.9 N/m with the mesh and the thickness.", "The cut breaks 44.2 Ti–Ti (2.94 to 3.06 Å), 16.6 Ti–N (2.09 to 2.16 Å) and 5.5 Ti–C (2.10 Å) bonds per nm², for the two new faces together.", "The slab is bare and stoichiometric. A learned potential (PET-OMat) chose its cut and starting positions, from which r²SCAN relaxed it. A reconstruction may have been missed, and no other thickness was tried."], "structure": {"cell": {"a": 5.219, "b": 6.016, "c": 5.211, "beta": 109.49}, "sites": [["Ti", "4g", 0.244, 0.1228, 0.0018], ["Ti", "4g", 0.2511, 0.3716, 0.4928], ["C", "2e", 0, 0.1259, 0.25], ["N", "2e", 0, 0.623, 0.25], ["N", "2f", 0.5, 0.3764, 0.25], ["N", "2f", 0.5, 0.8731, 0.25]], "relaxed_in": "r²SCAN", "starting_structure": "a calculated one from the Alexandria database", "slab": {"atoms": 48, "thickness_A": 12.8, "surface_cell": {"a": 6.02, "b": 6.02, "gamma": 90.0}}}, "values": {"surface_energy_J_per_m2": 1.56, "work_function_eV": 3.06, "tensile_surface_stress_averaged_over_directions_N_per_m": 3.9, "outer_atoms_move_out_from_slab_middle_A": {"Ti": {"least": -0.16, "greatest": -0.06}, "N": 0.01, "C": 0.08}}, "ground_state": {"method": "r²SCAN", "program": "dft", "energy_above_hull_meV_per_atom": 0, "magnetic_order": "none"}, "run_times": {"this_property": ["The learned potential PET-OMat, first guess at the structure, which DFT may not use (16 atoms): 11 s on 4 vCPUs (AMD EPYC).", "The learned potential PET-OMat, screening and relaxations of candidate slabs, 3 runs (at most 112 atoms): from 45 s (1 face) to 2.8 min (15 faces) on 16 vCPUs (AMD EPYC), summing to 4.5 min.", "r²SCAN relaxation in a fixed cell, 3 runs (cell with vacuum, 5 steps): from 26 s (32 atoms, 49 k-points) to 94 s (80 atoms, 25 k-points) on 16 vCPUs (AMD EPYC), summing to 2.9 min.", "r²SCAN single point, 6 runs: from 21 s (16 atoms, 1,296 k-points) to 1.7 min (80 atoms, 49 k-points, cell with vacuum) on 16 vCPUs (AMD EPYC), summing to 5.0 min.", "Together these used 3.3 vCPU-hours.", "These runs were for 3 cuts of its faces together."]}}